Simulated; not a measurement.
{"formula": "Si", "crystal": "Si", "space_group": "Fd-3m", "property": "how much a point defect lowers the lattice thermal conductivity", "of": {"defect": "Mn between the atoms", "charge": 1, "unpaired_electrons": 4, "masses_amu": {"Mn": 54.9}, "1e20_per_cm3_as_percent_of_the_atoms": 0.2}, "method": {"programs": "VASP 6.6.1, with our own scripts for the relaxations and force constants", "steps": ["The defect's spin and starting structure were taken from a separate search of ours in VASP, among several structures. By that search's energies in r²SCAN, set against HSE06's band edges, this is its stable charge for Fermi levels from 0.28 to 0.76 eV above the valence-band top, in a gap of 1.14 eV.", "The aim was to relax it in r²SCAN in supercells of 64 and 216 sites, and in HSE06 and PBEsol in 64, in a uniform background charge, and to take its force constants from moving the nearby atoms by ±0.02 Å, for its scattering of phonons. The runs have a cutoff of 420 eV and one k-point, away from Γ, but for r²SCAN's relaxation in the small supercell, which has 4 symmetric ones."], "sites_in_the_supercells": {"small": 64, "large": 216}}, "no_result": "Its force constants in r²SCAN, in the small supercell, leave one distortion unstable, but relaxing along that gained under 1 meV. So either its well is too flat for these force constants to resolve, or the single k-point has softened it, and no harmonic scattering rates can be given.", "structure": {"host": {"cell_in_Å": {"r²SCAN": {"a": 5.44}, "HSE06": {"a": 5.432}, "PBEsol": {"a": 5.436}}, "sites_in_r²SCAN": [["Si", "8a", 0.125, 0.125, 0.125]], "origin_choice": 2, "starting_structure": "a measured one from the Crystallography Open Database"}}, "notes": ["VASP prints its BRMIX warning once in a charged cell's first, rough run, since that starts from neutral atoms' density. That one is harmless."], "run_times": ["r²SCAN relaxation in VASP, 4 runs (65 atoms): 317 to 1,851 s each on 32 vCPUs (AMD EPYC).", "r²SCAN relaxation in VASP, 2 runs (65 atoms): 307 to 395 s each on 16 vCPUs (AMD EPYC, Intel Xeon).", "r²SCAN force constants in VASP, 2 runs (65 atoms): 1,127 to 3,140 s each on 16 vCPUs (AMD EPYC).", "the change in the force constants, and the supercell's stability: 1 s on 4 vCPUs (AMD EPYC)."]}